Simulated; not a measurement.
{"formula": "NaVCl4", "space_group": "C2/c", "property": "band gap", "method": {"name": "HSE06, without phonons or spin–orbit coupling", "program": "dft", "known_error": "In our tests on 44 magnetic insulators of 3d metals, HSE06 missed the measured gap, mostly an edge of absorption, by 0.7 eV on average, and was usually too wide."}, "notes": ["The least direct gap is taken within one spin.", "Excitations within a partly filled d shell can absorb light far below this gap.", "Coordinates of k are in the reciprocal axes of the conventional cell.", "The remaining notes are on the crystal's structure and ground state.", "r²SCAN+U+rVV10 can choose the wrong magnetic order, or give one to a crystal that really has none."], "caution": "The crystal's structure or ground state is in some doubt; see the notes after the results.", "values": {"band_gap_eV": 2.61, "gap_type": "indirect", "valence_top_at": "zone-boundary point k = (0, 1, 0)", "conduction_bottom_at": "Γ", "least_direct_gap_eV": 2.69, "least_direct_gap_at": "zone-boundary point k = (0, 1, 0)", "sizes_of_the_largest_moments_within_atomic_spheres_μB": {"V": 1.74}}, "structure": {"cell": {"a": 7.083, "b": 15.053, "c": 6.222, "beta": 120.71}, "sites": [["Na", "4e", 0, 0.1995, 0.25], ["V", "4e", 0, 0.9385, 0.25], ["Cl", "8f", 0.2182, 0.0531, 0.2075], ["Cl", "8f", 0.2359, 0.1685, 0.7491]], "relaxed_in": "r²SCAN+U+rVV10 (U = 1 eV on V)", "starting_structure": "a calculated one from the Alexandria database"}, "ground_state": {"method": "r²SCAN+U+rVV10", "program": "dft", "energy_above_hull_meV_per_atom": 32, "band_gap_eV": 1.31, "magnetic_order": "ferromagnetic", "kind_of_order_is_decided_in_this_method": false}, "notes_on_the_results": {"notes": ["Both edges belong to the majority spin.", "The remaining notes are on the crystal's structure and ground state.", "The magnetic order is undecided, since the lowest states are too close to rank with confidence.", "The gap depends on the order: in r²SCAN+U+rVV10 and on the same k-points, another state, with opposed spins and no net moment, has a gap that is 0.14 eV wider."]}, "run_times": {"this_property": ["HSE06 single point with band energies (12 atoms, 24 k-points, bands at 5 k-points, spin-polarised): 43 s on 16 vCPUs (AMD EPYC)."]}}